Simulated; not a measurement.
{"formula": "RuO2", "space_group": "Pa-3", "property": "effective masses", "method": {"name": "HSE06 without spin–orbit coupling or phonons, as the bare bands' conductivity masses, averaged over each edge's carriers at 300 K", "program": "dft"}, "notes": ["Coordinates of k are in the reciprocal axes of the conventional cell.", "The remaining notes are on the crystal's structure and ground state.", "A real form can lie above another if it is made at high pressure or temperature. DFT can also misrank two forms, as r²SCAN puts rutile above anatase, and hcp Co above bcc.", "Without a U, r²SCAN can turn an insulating oxide or halide with moments into a metal.", "r²SCAN can give a metal moments that are too large, or that the real one lacks, and can choose the wrong order."], "caution": "Some of these results are doubtful; see the notes after them.", "structure": {"cell": {"a": 4.848}, "sites": [["Ru", "4a", 0, 0, 0], ["O", "8c", 0.3503, 0.3503, 0.3503]], "relaxed_in": "r²SCAN", "starting_structure": "a calculated one from the Materials Project"}, "values": {"electron_mass_mₑ": 0.96, "electron_density_of_states_mass_mₑ": 1.2, "effective_density_of_conduction_states_at_300_K_per_cm3": 3.2e+19, "hole_mass_mₑ": 1.4, "hole_density_of_states_mass_mₑ": 2.4, "effective_density_of_valence_states_at_300_K_per_cm3": 9.5e+19}, "ground_state": {"method": "r²SCAN", "program": "dft", "energy_above_hull_meV_per_atom": 74, "magnetic_order": "antiferromagnetic"}, "notes_on_the_results": {"notes": ["Electrons at 300 K, from the DFT code's levels in HSE06, without spin–orbit coupling, which isn't set up here for magnets. The sums are on a k-mesh of 3,600 points, which is filled where there are carriers. HSE06's levels were found at 119 distinct points, and give a gap of 0.86 eV. The electrons lie in one valley at Γ.", "Over all their valleys, the conductivity mass is 0.96 mₑ in all directions. The density-of-states mass is 1.16 mₑ, and so the complexity factor is 1.3, which is that mass over the conductivity mass's harmonic mean in all three directions, both unrounded, to the power 3/2. Among the calculated states within 0.1 eV of the edge, the next band of its spin lies at least 0.83 eV higher at the same wavevector.", "The two spins' bands are images of each other, and valleys are counted in one spin. In these bands the largest site moment is 1.07 μB, against r²SCAN's 0.57 μB. The masses are averaged over any magnetic domains, with the moments held in their order, which a real crystal may have lost at 300 K.", "Holes at 300 K, from the DFT code's levels in HSE06, without spin–orbit coupling, which isn't set up here for magnets. The sums are on a k-mesh of 4,608 points, which is filled where there are carriers. HSE06's levels were found at 844 distinct points, and give a gap of 0.83 eV. Of the holes, 95% lie in two valleys near k = (0.43, 0.29, 0) and 5% in four valleys near k = (0.34, 0.34, 0.08), 0.09 eV further from the gap.", "Over all their valleys, the conductivity mass is 1.41 mₑ in all directions. The density-of-states mass is 2.43 mₑ, and so the complexity factor is 2.3, which is that mass over the conductivity mass's harmonic mean in all three directions, both unrounded, to the power 3/2. Among the calculated states within 0.1 eV of the edge and the valleys within 0.2 eV, the next band of its spin lies at least 0.17 eV lower at the same wavevector.", "HSE06 can misplace one valley against another by 0.1 eV. The assured values, the least that are left with any one moved that far, though none beyond 0.2 eV is moved towards the edge, are 2.34 mₑ for the density-of-states mass and 2.1 for the complexity factor. With such a move either way, of the farther valleys too, or with none, the conductivity mass is estimated at 1.40 to 1.41 mₑ.", "HSE06 can hold up moments and open a false gap in a compound of a 4d or 5d metal that is really a metal, as many ruthenates and molybdates are.", "The remaining notes are on the crystal's structure and ground state.", "The crystal lies 74 meV per atom above another structure of this formula, a measured one (COD 9007541) in space group P4_2/mnm.", "The ground state leaves out spin–orbit coupling, which is strong on Ru, and can change or remove the moments, and with them the order and any gap."], "on_the_method": {"known_error": "We have no test on magnets or on so narrow a gap, and in our tests on 15 crystals without moments and with gaps over 1 eV, HSE06's electron masses were typically 10% from the measured ones, while holes' are less sure."}}, "run_times": {"this_property": ["HSE06 single point with band energies, 92 runs (12 atoms, 128 k-points, spin-polarised): from 3.9 min (bands at 9 k-points) to 18 min (bands at 11 k-points) on 16 vCPUs, summing to 14 h.", "PBEsol+U single point, 2 runs (12 atoms, 3×3×3 k-mesh, spin-polarised): 6 s each on 4 vCPUs.", "PBEsol+U search for the lowest filling of the orbitals (12 atoms, 3×3×3 k-mesh, spin-polarised, light settings): 32 s on 4 vCPUs (AMD EPYC).", "Together these used 232 vCPU-hours."]}}